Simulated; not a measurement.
{"formula": "BiOCl", "space_group": "P4/nmm", "property": "point defect", "of": {"defect": "Cl on O's site"}, "method": {"name": "r²SCAN+rVV10 supercell at one k-point, searched from several starting structures in PBEsol, relaxed in VASP, given its energies by single points in our DFT code, corrected for its size, and set against HSE06's band edges", "program": "VASP 6.6.1 for the supercells' structures, with our DFT code for their energies, our DFT code for the band edges and the permittivity, and pydefect 0.10.1 for the correction", "known_error": "This sort of defect wasn't checked systematically, but donors' levels deeper than 0.1 eV were 0.4 eV from measured ones on average, and anion vacancies' 0.6 eV; formation energies were 0.5 eV off for Schottky and Frenkel pairs, nearly all in halides, and a like calculation of neutral oxygen vacancies was 0.8 eV off. All those tests but the oxygen vacancies' had VASP's energies for the supercells, and not our DFT code's. The cells weren't relaxed again in our DFT code, which would usually change the energies only slightly."}, "notes": ["Charges from +1 to −1 were calculated, in a supercell of 48 atoms whose images lie 10.7 Å apart. There, at one mean-value k-point, away from Γ, VASP relaxed eleven defect structures with PBEsol, and then, with r²SCAN+rVV10, the best at each charge that the defect held. A relaxation stops, often at its first step in the second functional, once it is predicted to gain under 4 meV more in the first or 8 meV in the second, and that gain is counted. One that runs out of steps may have up to 50 meV left. The size correction (after Kumagai and Oba) uses a static permittivity of 12 to 59 by axis.", "Only the nearest neighbours are listed, so longer bonds may be left out. In such a compound of Bi, HSE06's gap may be too wide as well as too narrow, and the levels' depths err with it. The edges' error also passes into the formation energies of charged states, and of those with a shallow or localised carrier.", "The remaining notes are on the crystal's structure and ground state.", "Without spin–orbit coupling, a wide gap in r²SCAN+rVV10 of an oxide of Bi is typically within about 10% of the measured edge of absorption.", "With spin–orbit coupling a gap in r²SCAN+rVV10 is usually too narrow, so it needn't be nearer the real one than the gap without."], "structure": {"origin_choice": 2, "cell": {"a": 3.887, "c": 7.377}, "sites": [["Bi", "2c", 0.25, 0.25, 0.17], ["O", "2a", 0.75, 0.25, 0], ["Cl", "2c", 0.25, 0.25, 0.6492]], "relaxed_in": "r²SCAN+rVV10", "starting_structure": "a measured one from the Crystallography Open Database"}, "values": {"host_band_gap_eV": 3.58, "stable_charges": [1, 0], "transition_levels": [{"charges": "+1/0", "above_valence_band_eV": 3.58, "below_conduction_band_eV": 0.0, "kind": "shallow donor"}], "formation_energy_with_fermi_level_at_valence_band_top_eV": {"+1": -0.79, "0": 2.79, "-1": 6.67}, "formation_energy_with_fermi_level_in_mid_gap_eV": 1.0, "growth_for_these_energies": {"favours_the_defect": "most", "chemical_potentials_from_elements_at_0_K_eV": {"Cl": -1.64, "O": -2.87}, "in_equilibrium_with": ["elemental Bi", "solid BiCl₃ from our own calculations"]}, "opposite_growth": {"chemical_potentials_from_elements_at_0_K_eV": {"Cl": -1.61, "O": -1.1}, "in_equilibrium_with": ["O₂ gas at 1000 K and 1 bar", "solid Bi₂₄O₃₁Cl₁₀ from the Materials Project"], "adds_to_formation_energy_eV": 1.74}}, "ground_state": {"method": "r²SCAN+rVV10", "program": "our DFT code", "energy_above_hull_meV_per_atom": 0, "magnetic_order": "none"}, "notes_on_the_results": {"notes": ["Aligned by the mean electrostatic potential, HSE06's valence-band top lies 0.43 eV below r²SCAN+rVV10's, and its conduction-band bottom 0.18 eV above r²SCAN+rVV10's, whose gap is 2.96 eV with the supercell's settings. These values leave out spin–orbit coupling, which narrows the ground state's gap by 0.33 eV. Unless it is said below, a deep level stays put while those edges move, so its depth changes by that edge's shift.", "The formation energies and levels are from single points in our DFT code with r²SCAN+rVV10, at the same k-point, on the structures that VASP relaxed: the perfect cell's and the defect's at charges of +1, 0 and −1. The elements' energies are our DFT code's too, as the chemical potentials are. The structures, the spins, the orbitals that decide which states count and the band masses are VASP's. So are r²SCAN's own gap and band edges above.", "The level (+1/0) is shallow: no deeper state of its electron was found by a search that began in PBEsol, and a hydrogen-like model with a calculated band mass of 0.36 free-electron masses binds it by under 0.01 eV. No negative state was found to be stable in the gap (though the crossing (+1/−1) lies only 0.15 eV inside the conduction band).", "At a charge of +1, it has 4 Bi at 2.64 Å and 4 O at 2.78 Å, where O had 4 Bi at 2.31 Å and 4 O at 2.75 Å.", "At a charge of −1 it or the atoms near it can rearrange, but the best such structure that was found misses being stable by 0.31 eV where it comes nearest: it has 4 Bi at 2.66 to 2.80 Å, 4 O at 2.75 to 2.93 Å and 1 Cl at 3.18 Å, where O had 4 Bi at 2.31 Å, 4 O at 2.75 Å and 1 Cl at 3.24 Å, and one Bi atom has moved 1.0 Å away from the defect's site.", "At a charge of −1 the extra electrons spread widely from each of the search's usual starting structures that settled in PBEsol, whose conduction band lies too low. So four distorted starting structures were relaxed again at a k-point where that band lies 0.55 eV higher. The lowest structure that kept those electrons localised was relaxed in r²SCAN+rVV10 at the usual k-point, and kept them there too.", "Cl₂ and O₂ are taken as no richer than at 1000 K and 1 bar, and all else is at 0 K. With the Fermi level less than 0.79 eV above the valence-band top its energy is below zero, so it would form until it had pushed the Fermi level back. The supercell's shape and volume were held, and the strain around this Cl reaches its images, so the formation energies may be too high or too low."]}, "run_times": {"this_property": ["Our DFT code, r²SCAN single point, 2 runs (6 atoms): 3 s (72 k-points) and 6 s (384 k-points) on 4 vCPUs (AMD EPYC).", "Our DFT code, r²SCAN single point with band energies, 4 runs (6 atoms, 72 k-points): from 4 s (bands at 10 k-points) to 7 s (bands at 51 k-points) on 4 vCPUs (AMD EPYC), summing to 22 s.", "Our DFT code, HSE06 single point with band energies (6 atoms, 75 k-points, bands at 4 k-points): 16 s on 16 vCPUs (AMD EPYC).", "Our DFT code, r²SCAN single point with band energies (6 atoms, 216 k-points, bands at 4 k-points): 6 s on 4 vCPUs (AMD EPYC).", "Our DFT code, r²SCAN DFPT Γ-point phonons, permittivity and Born charges with their ground state (6 atoms, 72 k-points, further k-points of its own for the field's response): 26 s on 4 vCPUs (AMD EPYC).", "Our DFT code, r²SCAN DFPT Γ-point phonons with their ground state (6 atoms, 300 k-points): 18 s on 16 vCPUs (AMD EPYC).", "pydefect, finite-size charge corrections, 14 runs: 2 to 3 s each on 4 vCPUs (AMD EPYC), summing to 32 s.", "Our DFT code, r²SCAN+rVV10 single point, 4 runs (48 atoms, 1 k-point): from 22 s (charged cell) to 66 s (spin-polarised) on 4 vCPUs (Intel Xeon), summing to 2.8 min.", "Our DFT code, r²SCAN+rVV10 single point with band energies (6 atoms, 216 k-points, bands at 4 k-points): 13 s on 4 vCPUs (Intel Xeon).", "Its runs, timed or not, include those on the perfect crystal, and any on an element, but not those behind its hull of competing phases."]}}